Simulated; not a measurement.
{"molecule": "MoI", "what": "How molybdenum monoiodide ionises, takes up an electron and breaks into ions, in the gas", "formula": "IMo", "about": "Each species is calculated as one molecule in vacuum, in its lowest form found. Molecules are chosen to fill series, and some have never been made.", "series": ["The ions of MI, in the gas", "The ions of MoX, in the gas", "The ions of MoOₙI, in the gas", "The ions of MoClₙI, in the gas", "The ions of MoIₙ, in the gas", "Ions by the loss of I from MI, in the gas", "Ions by the loss of X from MoX, in the gas", "Ions by the loss of I from MoOₙI, in the gas", "Ions by the loss of I from MoClₙI, in the gas", "Ions by the loss of I from MoIₙ, in the gas"], "method": {"program": "PySCF 2.15.1, with density fitting. Our own code converges most of its orbitals, by direct minimisation, moves the atoms, and does some of its sums in a faster order.", "structures": "Relaxed in ωB97X-D3(BJ) and def2-TZVP (def2-SVP on C and H past 12 atoms), with core potentials beyond Kr, and with diffuse s and p functions for an anion. Differences of its forces gave the harmonic vibrations. Hirshfeld's charges and spins rest on spherical, spin-restricted Hartree–Fock atoms in their ground configurations, with fractional fillings.", "search": "A neutral's shapes, conformers and spins were searched with the learned potential OrbMol-v2, and then with DFT. Each ion was relaxed in its likely spins, first in def2-SVP, from the neutral's structure, from forms that the potential proposed and, with up to 8 atoms, from stretched and bent ones. It's the lowest form that any start reached, even if its bonds changed. Other isomers weren't searched for, and may lie lower.", "energies": "Differences of single points on those structures, with all electrons and scalar relativity (X2C), in x2c-TZVPPall with diffuse s, p and d functions (on H, x2c-TZVPall with a diffuse s). Each electronic state is the lowest found in ωB97X-D3(BJ), and the other methods start from it. Open shells are unrestricted, and so is a singlet where that was found to lower it. The main method is ωB97M-V, whose VV10 term is added after convergence, and B2GP-PLYP is a double hybrid. Each species has the spin that is lowest in ωB97M-V, unless all three other functionals put another lower. PBE0, and r²SCAN more so, tend to spread a hole or an extra electron too widely, which makes such ions too stable. An anion counts only if it holds its electron, in ωB97M-V and at its own structure, since the energy of one that doesn't depends on the basis.", "CCSD(T)": "On BHandHLYP's determinant of the same state, in x2c-QZVPPall with diffuse s to f functions (on H, x2c-TZVPPall with diffuse s and p). The empty orbitals are cut to the natural ones with fillings over about 10⁻⁴, and MP2 adds the rest. The valence is correlated, with the outer core of groups 1 to 12 and the filled d shell of groups 13 and 14. It isn't extrapolated to a complete basis.", "shared_terms": "Every method's value includes the same spin–orbit shift, from two-component X2C with Boettger's screening, in a split-valence basis, with 30% exact and 70% non-collinear Slater exchange, whose spin part is scaled where a transition metal's spin would otherwise change. In tests that scaling itself lowered a state by up to 0.14 eV (2% of an ionisation energy), and which states had it isn't recorded. The shift can also miss much of a degenerate level's lowering, which matters most in small radicals of heavy metals. Adiabatic values and thresholds are for 0 K, with the same unscaled zero-point energies. Vertical ones have none. An affinity is positive where the anion lies below the neutral.", "neutrals_whose_search_was_refined_in_PBE0-D3(BJ)_in_dft": ["MoI"]}, "checks_against_measurements": ["On 24 measured vertical ionisation energies of transition metals' compounds (d⁰ and d¹⁰ halides and oxides, metallocenes and two carbonyls), ωB97M-V is off by a mean of 0.22 eV (2.3%), which passes the limit of 5% that was set beforehand, as do its trends. It had no case like this one, so this counts as unchecked.", "On 23 measured adiabatic ionisation energies of transition metals' compounds (small oxides, carbonyls, Cp compounds and three monofluorides), ωB97M-V is off by a mean of 0.22 eV (2.9%), which passes the limit of 5% that was set beforehand, as do its trends. It had no case like this one, so this counts as unchecked.", "On 36 measured adiabatic electron affinities of transition metals' compounds (mostly oxides and carbonyls, with only two halides), ωB97M-V is off by a mean of 0.20 eV (9.8%), which passes the limit of 12% that was set beforehand, as do its trends. It had no case like this one, so this counts as unchecked.", "On 14 measured vertical detachment energies (two thirds of them of metal halides' closed-shell anions), ωB97M-V is off by a mean of 0.13 eV (2.7%), but that is too few to judge. It gave no value for 1 more. Its mean signed error is -2.0%, and its largest is 0.22 eV. Its differences between related molecules are 17% off, and 5 of the 5 that are clearly not zero have the right sign. The other methods' mean errors are PBE0-D3(BJ) 11.1% on 14, r²SCAN-D4 15.0% on 14, B2GP-PLYP-D3(BJ) 5.4% on 14, CCSD(T) 1.2% on 14.", "On 16 measured thresholds of dissociative ionisation (of halomethanes, three hydrides and three carbonyls), ωB97M-V is off by a mean of 0.25 eV (2.1%), which passes the limit of 3% that was set beforehand, as do its trends. It had no case like this one, so this counts as unchecked.", "Vertical affinities and the other thresholds have no check of their own."], "check_of_the_search": "120 of these molecules, of up to 25 atoms, were drawn at random and calculated again from other starts, with twice the search. Of 63 main-group ones, 59 kept their ionisation energies and adiabatic affinity within 0.05 eV (about 0.5% of an ionisation energy), and in 1 a value changed by over 0.2 eV or only one search found the ion. Of 57 with a transition metal, 54 kept their ionisation energies and adiabatic affinity within 0.05 eV (about 0.5% of an ionisation energy), and in none a value changed by over 0.2 eV or only one search found the ion.", "check_in_a_second_code": "Psi4 1.11 repeated ωB97M-V's single points for 56 small molecules drawn at random, from its own first guess and with no search for the electronic state. Of 99 adiabatic ionisation energies and affinities, 88 agree within 0.02 eV (about 0.2% of an ionisation energy, or 1% of an affinity), and 9 differ by over 0.1 eV. In 8 of those Psi4's total energies are the higher, as they would be if it stopped in a higher state. The median difference is 0.3 meV. ", "doubts": ["ωB97X-D3(BJ)'s bonds from iodine to heavy atoms are often 1 to 2% shorter than PBE0-D3(BJ)'s, and probably too short and stiff. We estimate that this lowers every method's vertical affinity and detachment energy by about 0.05 eV for each iodine, and by up to 0.3 eV (10 to 17%) in SnI4.", "Some of these results are doubtful; see the notes after them."], "ionisation": {"vertical_ionisation_energy": {"eV": {"ωB97M-V": 7.86, "PBE0-D3(BJ)": 7.96, "r²SCAN-D4": 8.08, "B2GP-PLYP-D3(BJ)": 7.86, "CCSD(T)": 7.96}, "agreement": "They agree on its sign, and span 0.22 eV (3% of ωB97M-V's).", "of_which_eV": {"spin–orbit": -0.22}}, "adiabatic_ionisation_energy": {"eV": {"ωB97M-V": 7.85, "PBE0-D3(BJ)": 7.83, "r²SCAN-D4": 7.83, "B2GP-PLYP-D3(BJ)": 7.76, "CCSD(T)": 7.78}, "agreement": "They agree on its sign, and span 0.09 eV (1% of ωB97M-V's).", "of_which_eV": {"zero-point": 0.0, "spin–orbit": -0.2}}, "the_ion's_relaxation_from_the_neutral's_structure_in_ωB97M-V_eV": -0.03, "the_orbital_that_is_emptied_in_ωB97M-V": {"percent_on": {"Mo 4d": 51, "Mo 5s": 38, "I 5p": 9}, "rms_radius_Å": 1.6, "without_that_electron_it_is_a": "quintet"}}, "attachment": {"vertical_electron_affinity": {"eV": {"ωB97M-V": 1.18, "PBE0-D3(BJ)": 1.21, "r²SCAN-D4": 1.25, "B2GP-PLYP-D3(BJ)": 1.13, "CCSD(T)": 1.28}, "agreement": "They agree on its sign, and span 0.15 eV (13% of ωB97M-V's).", "of_which_eV": {"spin–orbit": -0.01}}, "adiabatic_electron_affinity": {"eV": {"ωB97M-V": 1.38, "PBE0-D3(BJ)": 1.4, "r²SCAN-D4": 1.45, "B2GP-PLYP-D3(BJ)": 1.32, "CCSD(T)": 1.49}, "agreement": "They agree on its sign, and span 0.17 eV (12% of ωB97M-V's).", "of_which_eV": {"zero-point": 0.0, "spin–orbit": -0.01}}, "anion's_vertical_detachment_energy": {"eV": {"ωB97M-V": 1.44, "PBE0-D3(BJ)": 1.47, "r²SCAN-D4": 1.53, "B2GP-PLYP-D3(BJ)": 1.39, "CCSD(T)": 1.55}, "agreement": "They agree on its sign, and span 0.16 eV (11% of ωB97M-V's).", "of_which_eV": {"spin–orbit": -0.02}}, "the_ion's_relaxation_from_the_neutral's_structure_in_ωB97M-V_eV": -0.2, "the_extra_electron's_orbital_in_the_relaxed_anion_in_ωB97M-V": {"percent_on": {"Mo 5s": 50, "Mo 4d": 16, "I 5p": 15, "beyond the free atoms' filled and partly filled shells": 16}, "rms_radius_Å": 2.5, "without_that_electron_it_is_a": "sextet"}}, "breaking": {"a_threshold_is": "The least energy that an electron has to bring, for two parts at rest in their lowest forms. An ion can appear later than that, since no barrier or rate of breaking is calculated, and attachment happens only at the molecule's resonances, which aren't calculated either. A negative threshold means that the step gives out energy. To break a bond into neutrals or an ion pair, an electron usually has to excite the molecule first, which can take several eV more than the energy given. Only the breaks that are listed were calculated, and another, such as one within a ligand or the loss of H2 or HX, may need less.", "breaks": [{"parts": [{"species": "Mo", "name": "molybdenum atom", "spins": {"Mo": "septet", "Mo⁺": "sextet", "Mo⁻": "sextet"}, "in_ωB97M-V_eV": {"adiabatic ionisation energy": 6.91, "adiabatic electron affinity": 0.62}}, {"species": "I", "name": "iodine atom", "spins": {"I": "doublet", "I⁺": "triplet", "I⁻": "singlet"}, "in_ωB97M-V_eV": {"adiabatic ionisation energy": 10.32, "adiabatic electron affinity": 2.92}}], "thresholds": [{"bond dissociation energy at 0 K": "MoI → Mo + I", "eV": {"ωB97M-V": 2.57, "PBE0-D3(BJ)": 2.6, "r²SCAN-D4": 2.54, "B2GP-PLYP-D3(BJ)": 2.74, "CCSD(T)": 2.53}, "agreement": "They agree on its sign, and span 0.21 eV (8% of ωB97M-V's).", "of_which_eV": {"zero-point": -0.01, "spin–orbit": -0.28}}, {"dissociative ionisation": "e⁻ + MoI → Mo⁺ + I + 2 e⁻", "eV": {"ωB97M-V": 9.49, "PBE0-D3(BJ)": 9.79, "r²SCAN-D4": 10.02, "B2GP-PLYP-D3(BJ)": 9.71, "CCSD(T)": 9.61}, "agreement": "They agree on its sign, and span 0.53 eV (6% of ωB97M-V's).", "of_which_eV": {"zero-point": -0.01, "spin–orbit": -0.28}, "dissociation_energy_of_MoI⁺_into_these_in_ωB97M-V_eV": 1.64}, {"dissociative ionisation": "e⁻ + MoI → Mo + I⁺ + 2 e⁻", "eV": {"ωB97M-V": 12.9, "PBE0-D3(BJ)": 12.96, "r²SCAN-D4": 12.93, "B2GP-PLYP-D3(BJ)": 13.0, "CCSD(T)": 12.78}, "agreement": "They agree on its sign, and span 0.22 eV (2% of ωB97M-V's).", "of_which_eV": {"zero-point": -0.01, "spin–orbit": -0.49}, "dissociation_energy_of_MoI⁺_into_these_in_ωB97M-V_eV": 5.05}, {"dissociative attachment": "e⁻ + MoI → Mo⁻ + I", "eV": {"ωB97M-V": 1.96, "PBE0-D3(BJ)": 2.25, "r²SCAN-D4": 2.22, "B2GP-PLYP-D3(BJ)": 2.17, "CCSD(T)": 1.83}, "agreement": "They agree on its sign, and span 0.42 eV (21% of ωB97M-V's).", "of_which_eV": {"zero-point": -0.01, "spin–orbit": -0.28}, "dissociation_energy_of_MoI⁻_into_these_in_ωB97M-V_eV": 3.34}, {"dissociative attachment": "e⁻ + MoI → Mo + I⁻", "eV": {"ωB97M-V": -0.35, "PBE0-D3(BJ)": -0.37, "r²SCAN-D4": -0.46, "B2GP-PLYP-D3(BJ)": -0.18, "CCSD(T)": -0.41}, "agreement": "They agree on its sign, and span 0.28 eV (80% of ωB97M-V's).", "of_which_eV": {"zero-point": -0.01, "spin–orbit": 0.03}, "dissociation_energy_of_MoI⁻_into_these_in_ωB97M-V_eV": 1.03}, {"ion pair": "e⁻ + MoI → Mo⁺ + I⁻ + e⁻", "eV": {"ωB97M-V": 6.56, "PBE0-D3(BJ)": 6.82, "r²SCAN-D4": 7.02, "B2GP-PLYP-D3(BJ)": 6.8, "CCSD(T)": 6.67}, "agreement": "They agree on its sign, and span 0.46 eV (7% of ωB97M-V's).", "of_which_eV": {"zero-point": -0.01, "spin–orbit": 0.02}}]}], "notes": ["In ωB97M-V the lowest dissociative ionisation here is e⁻ + MoI → Mo⁺ + I + 2 e⁻, at 9.49 eV. It's the lowest in the other methods too.", "In ωB97M-V the lowest dissociative attachment here is e⁻ + MoI → Mo + I⁻, at -0.35 eV. It's the lowest in the other methods too."]}, "structures": [{"species": "MoI", "spin": "sextet", "⟨S²⟩_in_ωB97M-V": 8.77, "in_ωB97X-D3(BJ)": {"parts": [{"part": "Mo", "count": 1, "Hirshfeld_charge_e": 0.29, "Hirshfeld_spin": 4.85}, {"part": "I", "count": 1, "distances_Å": {"Mo–I": 2.604}, "Hirshfeld_charge_e": -0.29, "Hirshfeld_spin": 0.15}], "zero_point_energy_eV": 0.014, "harmonic_wavenumbers_cm⁻¹": "233", "atoms_Å": "Mo 0.000 0.000 0.000; I -2.588 -0.138 -0.253"}}, {"species": "MoI⁺", "spin": "quintet", "⟨S²⟩_in_ωB97M-V": 6.19, "spins_relaxed": ["singlet", "triplet", "quintet", "septet"], "starts_relaxed": {"by DFT": 7}, "in_ωB97X-D3(BJ)": {"parts": [{"part": "Mo", "count": 1, "Hirshfeld_charge_e": 0.84, "Hirshfeld_spin": 4.09}, {"part": "I", "count": 1, "distances_Å": {"Mo–I": 2.491}, "Hirshfeld_charge_e": 0.16, "Hirshfeld_spin": -0.09}], "zero_point_energy_eV": 0.017, "harmonic_wavenumbers_cm⁻¹": "274", "atoms_Å": "Mo 0.000 0.000 0.000; I -2.482 -0.124 -0.172"}}, {"species": "MoI⁻", "spin": "septet", "⟨S²⟩_in_ωB97M-V": 12.0, "spins_relaxed": ["singlet", "triplet", "quintet", "septet"], "electronic_energies_of_other_low_spins_over_this_one_eV": {"quintet": {"ωB97M-V": 0.25, "PBE0-D3(BJ)": 0.55, "r²SCAN-D4": 0.64, "B2GP-PLYP-D3(BJ)": 0.36, "note": "This is a mixture of spins (⟨S²⟩ is 6.67 in ωB97M-V), so the pure quintet's gap may differ much."}}, "starts_relaxed": {"by DFT": 10}, "in_ωB97X-D3(BJ)": {"parts": [{"part": "Mo", "count": 1, "Hirshfeld_charge_e": -0.45, "Hirshfeld_spin": 5.81}, {"part": "I", "count": 1, "distances_Å": {"Mo–I": 2.79}, "Hirshfeld_charge_e": -0.55, "Hirshfeld_spin": 0.19}], "zero_point_energy_eV": 0.01, "harmonic_wavenumbers_cm⁻¹": "157", "atoms_Å": "Mo 0.000 0.000 0.000; I -2.781 -0.080 -0.205"}}], "notes_on_the_results": {"doubts": ["The spin–orbit shift, which is only rough for a transition metal's ions, is 0.49 eV for e⁻ + MoI → Mo + I⁺ + 2 e⁻ (and over 0.1 eV for the adiabatic ionisation energy, the vertical ionisation energy and 3 more thresholds)."]}, "run_times": ["ωB97X-D3(BJ) relaxations of a neutral species, with its vibrations, and its single points in four functionals and with spin–orbit coupling, and its ions at that structure, its Hartree–Fock orbitals and its dipole in small fields, in PySCF, 3 runs (1 to 2 atoms): 43 to 289 s each on 4 vCPUs (AMD EPYC, Intel Xeon).", "CCSD(T) in a quadruple-zeta basis, in PySCF, 3 runs (2 atoms): 136 to 236 s each on 8 vCPUs (AMD EPYC, Intel Xeon).", "ωB97X-D3(BJ) relaxations of a cation, with its vibrations, and its single points in four functionals and with spin–orbit coupling, in PySCF, 3 runs (1 to 2 atoms): 43 to 175 s each on 4 vCPUs (AMD EPYC, Intel Xeon).", "ωB97X-D3(BJ) relaxations of an anion, with its vibrations, and its single points in four functionals and with spin–orbit coupling, in PySCF, 3 runs (1 to 2 atoms): 39 to 231 s each on 4 vCPUs (AMD EPYC, Intel Xeon).", "CCSD(T) in a quadruple-zeta basis, in PySCF, 6 runs (1 atoms): 11 to 45 s each on 4 vCPUs (AMD EPYC)."]}